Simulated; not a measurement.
{"material": "WSTe on WSeS", "family": "stacked monolayers of transition-metal dichalcogenides", "design": {"first": "WSeS", "second": "WSTe"}, "what": "The band offsets of one monolayer on another. The barrier for an electron is the second sheet's conduction edge less the first's, and for a hole the first's valence edge less the second's. Where a sheet's two faces are of different elements, the one named last faces the other sheet. A polar sheet's free structure may be given either way up. No sheet's stability was tested. Structures are Cartesian, in Å.", "method": "Each free sheet is relaxed in r²SCAN+rVV10 within its structure type, after a rough relaxation in PBEsol. Its band edges against the vacuum are HSE06's, with r²SCAN's shift by spin–orbit coupling. A slightly strained common cell, relaxed in r²SCAN+rVV10, adds the dipole that joining makes. It stands for a twisted or incommensurate stack, on which the spacing and binding depend. The sheets' mixing of states and screening of each other are left out, as are excitons, and an alloy is one ordered cell. All is in VASP, without spin polarisation.", "check_against_measurements": {"summary": "Five measured barriers for electrons, all between dichalcogenides of Mo, W or Pt, were missed by 0.07 eV on average, and the difference between two that share a sheet by 0.13 eV, against 0.29 for predicting no change. Three are differences of excitons' energies that neglect their binding, so are probably too small (Baranowski 2017, Catanzaro 2023, Zhao 2024), one is converted from a valence offset (Li 2021, with Goryca 2019's gaps), and the only one from tunnelling spectra was missed by 0.26 eV (Zhang 2025). No polar sheet, no sheet of Zr, Hf or Pd, and no gap or binding energy was checked.", "properties": {"barrier for electrons": {"bar": "missed, with only five measured junctions and four independent changes, where it asks for six of each (their error in a change was 0.13 eV, against 0.29 for predicting none)", "least_change_taken_as_resolved": "0.3 eV"}}, "failed": {"barrier for holes": "an error in a change of 1.12 eV, against a bar of 0.35 and 1.07 for predicting no change, mostly through three doubtful measurements among nine"}}, "first": {"name": "WSeS", "formula": "WSeS", "structure_type": "trigonal prisms, like MoS₂", "edges_against_the_facing_vacuum_eV": {"r2SCAN": {"valence": -5.966, "conduction": -4.127}, "HSE06": {"valence": -6.168, "conduction": -3.981}, "HSE06_with_spin_orbit_shift": {"valence": -5.938, "conduction": -4.034}}, "edges_in_this_cell's_zone": ["K", "K"], "gap_eV": 1.904, "least_direct_gap_eV": 1.904, "vacuum_rise_from_far_to_facing_side_eV": 0.709, "before_relaxing": {"symbols": ["S", "W", "Se"], "cell": [[3.1702, 0.0, 0.0], [-1.5851, 2.745474, 0.0], [0.0, 0.0, 17.387262]], "positions": [[0.0, 1.830316, 7.0], [0.0, 0.0, 8.583144], [0.0, 1.830316, 10.387262]]}, "relaxed": {"symbols": ["S", "W", "Se"], "cell": [[3.237731, 0.0, 0.0], [-1.618866, 2.803957, 0.0], [0.0, 0.0, 17.230382]], "positions": [[-0.0, 1.869305, 7.0], [-0.0, 0.0, 8.529773], [-0.0, 1.869305, 10.230382]]}}, "second": {"name": "WSTe", "formula": "WTeS", "structure_type": "trigonal prisms, like MoS₂", "edges_against_the_facing_vacuum_eV": {"r2SCAN": {"valence": -4.419, "conduction": -3.064}, "HSE06": {"valence": -4.64, "conduction": -2.903}, "HSE06_with_spin_orbit_shift": {"valence": -4.597, "conduction": -2.948}}, "edges_in_this_cell's_zone": ["0.06 Å⁻¹ from Γ", "K"], "gap_eV": 1.649, "least_direct_gap_eV": 1.746, "vacuum_rise_from_far_to_facing_side_eV": -1.481, "before_relaxing": {"symbols": ["S", "W", "Te"], "cell": [[3.1702, 0.0, 0.0], [-1.5851, 2.745474, 0.0], [0.0, 0.0, 17.635568]], "positions": [[0.0, 1.830316, 7.0], [0.0, 0.0, 8.583144], [0.0, 1.830316, 10.635568]]}, "relaxed": {"symbols": ["S", "W", "Te"], "cell": [[3.349885, 0.0, 0.0], [-1.674943, 2.901086, 0.0], [0.0, 0.0, 17.371237]], "positions": [[-0.0, 1.934057, 7.0], [-0.0, 0.0, 8.476005], [-0.0, 1.934057, 10.371237]]}}, "alignment": "type II, with electrons in WSeS and holes in WSTe, 0.68 eV apart", "barriers_from_first_into_second_eV": {"electron": 0.966, "hole": -1.22}, "stack": {"principal_strains": [[-0.003, -0.003], [0.003, 0.003]], "spacing_A": 3.646, "rigid_binding_meV_per_A2": 18.3, "rise_of_second_sheet_by_the_dipole_eV": -0.121, "before_relaxing": {"symbols": ["S", "W", "Se", "S", "W", "Se", "S", "W", "Se", "S", "W", "Se", "S", "W", "Se", "S", "W", "Se", "S", "W", "Se", "S", "W", "Se", "S", "W", "Se", "S", "W", "Se", "S", "W", "Se", "S", "W", "Se", "S", "W", "Se", "S", "W", "Te", "S", "W", "Te", "S", "W", "Te", "S", "W", "Te", "S", "W", "Te", "S", "W", "Te", "S", "W", "Te", "S", "W", "Te", "S", "W", "Te", "S", "W", "Te", "S", "W", "Te", "S", "W", "Te"], "cell": [[11.639125, 0.0, 0.0], [-5.819562, 10.079779, 0.0], [0.0, 0.0, 24.093619]], "positions": [[-1.342975, 8.012131, 10.230382], [-2.685951, 9.304411, 8.700609], [-1.342975, 8.012131, 7.0], [1.790635, 7.236764, 10.230382], [0.447659, 8.529043, 8.700609], [1.790635, 7.236764, 7.0], [4.924246, 6.461396, 10.230382], [3.58127, 7.753676, 8.700609], [4.924246, 6.461396, 7.0], [8.057857, 5.686028, 10.230382], [6.714881, 6.978308, 8.700609], [8.057857, 5.686028, 7.0], [-0.447658, 4.910661, 10.230382], [-1.790634, 6.202941, 8.700609], [-0.447658, 4.910661, 7.0], [2.685952, 4.135293, 10.230382], [1.342976, 5.427573, 8.700609], [2.685952, 4.135293, 7.0], [5.819563, 3.359926, 10.230382], [4.476587, 4.652205, 8.700609], [5.819563, 3.359926, 7.0], [8.953174, 2.584558, 10.230382], [7.610198, 3.876838, 8.700609], [8.953174, 2.584558, 7.0], [0.447659, 1.809191, 10.230382], [-0.895317, 3.10147, 8.700609], [0.447659, 1.809191, 7.0], [3.581269, 1.033823, 10.230382], [2.238294, 2.326103, 8.700609], [3.581269, 1.033823, 7.0], [6.71488, 0.258455, 10.230382], [5.371904, 1.550735, 8.700609], [6.71488, 0.258455, 7.0], [4.028929, 9.562866, 10.230382], [8.505515, 0.775368, 8.700609], [4.028929, 9.562866, 7.0], [-4.476586, 8.787499, 10.230382], [0.0, 0.0, 8.700609], [-4.476586, 8.787499, 7.0], [8.069417, 0.17, 17.093619], [9.039344, 1.849963, 15.617614], [8.069417, 0.17, 13.722382], [5.159636, 5.20989, 17.093619], [6.129563, 6.889852, 15.617614], [5.159636, 5.20989, 13.722382], [5.159636, 1.849964, 17.093619], [6.129563, 3.529926, 15.617614], [5.159636, 1.849964, 13.722382], [-0.659927, 8.569816, 17.093619], [6.129563, 0.17, 15.617614], [-0.659927, 8.569816, 13.722382], [2.249855, 6.889853, 17.093619], [3.219782, 8.569815, 15.617614], [2.249855, 6.889853, 13.722382], [2.249854, 3.529927, 17.093619], [3.219782, 5.209889, 15.617614], [2.249854, 3.529927, 13.722382], [2.249854, 0.17, 17.093619], [3.219782, 1.849963, 15.617614], [2.249854, 0.17, 13.722382], [-0.659927, 5.20989, 17.093619], [0.310001, 6.889852, 15.617614], [-0.659927, 5.20989, 13.722382], [-0.659927, 1.849964, 17.093619], [0.31, 3.529926, 15.617614], [-0.659927, 1.849964, 13.722382], [5.159636, 8.569816, 17.093619], [0.31, 0.17, 15.617614], [5.159636, 8.569816, 13.722382], [-3.569708, 6.889853, 17.093619], [-2.599781, 8.569815, 15.617614], [-3.569708, 6.889853, 13.722382], [8.069417, 3.529927, 17.093619], [-2.599781, 5.209889, 15.617614], [8.069417, 3.529927, 13.722382]]}, "relaxed": {"symbols": ["S", "W", "Se", "S", "W", "Se", "S", "W", "Se", "S", "W", "Se", "S", "W", "Se", "S", "W", "Se", "S", "W", "Se", "S", "W", "Se", "S", "W", "Se", "S", "W", "Se", "S", "W", "Se", "S", "W", "Se", "S", "W", "Se", "S", "W", "Te", "S", "W", "Te", "S", "W", "Te", "S", "W", "Te", "S", "W", "Te", "S", "W", "Te", "S", "W", "Te", "S", "W", "Te", "S", "W", "Te", "S", "W", "Te", "S", "W", "Te", "S", "W", "Te"], "cell": [[11.639125, 0.0, 0.0], [-5.819562, 10.079779, 0.0], [0.0, 0.0, 24.250031]], "positions": [[-1.345063, 8.009835, 10.236491], [-2.686885, 9.304781, 8.705493], [-1.343434, 8.012482, 7.000384], [1.786893, 7.23841, 10.233878], [0.446121, 8.529347, 8.703767], [1.790572, 7.236462, 7.000138], [4.924108, 6.462378, 10.238567], [3.58075, 7.754048, 8.704974], [4.923785, 6.46182, 7.000534], [8.057976, 5.682465, 10.238382], [6.714978, 6.978054, 8.705562], [8.057679, 5.686324, 7.000457], [-0.446463, 4.909326, 10.232591], [-1.791442, 6.202445, 8.703543], [-0.44838, 4.910422, 7.0], [2.688161, 4.138244, 10.23521], [1.342759, 5.427677, 8.702725], [2.685225, 4.135316, 7.000107], [5.820173, 3.360276, 10.242899], [4.477477, 4.652991, 8.704439], [5.819182, 3.359957, 7.000892], [8.952853, 2.582248, 10.239455], [7.610159, 3.875746, 8.704837], [8.953254, 2.584365, 7.000577], [0.449268, 1.809156, 10.238287], [-0.895578, 3.100354, 8.704293], [0.44748, 1.809156, 7.000805], [3.581736, 1.03564, 10.240025], [2.238496, 2.326662, 8.704662], [3.580478, 1.033502, 7.000659], [6.711554, 0.259122, 10.239939], [5.371002, 1.551314, 8.70492], [6.714596, 0.258077, 7.000575], [4.027504, 9.563444, 10.240204], [8.504351, 0.774721, 8.705231], [4.028416, 9.562879, 7.001008], [-4.477104, 8.787393, 10.240585], [-0.000363, -0.000279, 8.706305], [-4.477068, 8.787248, 7.001071], [8.06975, 0.170067, 17.249626], [9.040035, 1.850532, 15.776732], [8.070704, 0.17064, 13.882259], [5.159689, 5.210073, 17.249672], [6.13049, 6.889825, 15.776322], [5.159805, 5.207232, 13.882747], [5.159663, 1.849931, 17.249504], [6.130336, 3.529678, 15.776668], [5.160437, 1.849357, 13.881152], [-0.659859, 8.569906, 17.249821], [6.131571, 0.170476, 15.776938], [-0.65684, 8.571919, 13.885048], [2.250116, 6.889956, 17.249982], [3.221752, 8.570088, 15.776932], [2.252007, 6.887973, 13.887191], [2.249853, 3.529797, 17.249886], [3.221107, 5.208976, 15.77753], [2.248383, 3.527427, 13.885954], [2.249805, 0.169901, 17.249748], [3.220976, 1.849154, 15.776775], [2.250003, 0.170344, 13.882473], [-0.659925, 5.210023, 17.250031], [0.311669, 6.890528, 15.778254], [-0.661066, 5.211669, 13.888206], [-0.659793, 1.849906, 17.249796], [0.310442, 3.529657, 15.777712], [-0.66273, 1.850638, 13.883904], [5.159855, 8.569941, 17.249791], [0.310964, 0.169944, 15.776191], [5.16031, 8.568879, 13.882606], [-3.569799, 6.890133, 17.249803], [-2.598506, 8.570287, 15.776635], [-3.56924, 6.891667, 13.883535], [8.069454, 3.530124, 17.249584], [-2.5996, 5.210776, 15.777463], [8.0677, 3.531312, 13.882187]]}}, "run_times": ["r²SCAN+rVV10 relaxation of a free sheet in VASP, on 10×10 k-points, 2 runs (3 atoms): 247 to 328 s each on 16 vCPUs (Intel Xeon).", "r²SCAN and HSE06 bands of a free sheet in VASP, on 18×18 k-points, 2 runs (3 atoms): 421 to 591 s each on 16 vCPUs (AMD EPYC).", "r²SCAN bands of a free sheet with spin–orbit coupling in VASP, on 36×36 k-points, 2 runs (3 atoms): 406 to 524 s each on 16 vCPUs (AMD EPYC, Intel Xeon).", "r²SCAN+rVV10 search for the stack's spacing in VASP, on 2×2 k-points (75 atoms): 877 s on 60 vCPUs (Intel Xeon).", "r²SCAN+rVV10 relaxation of the stack in VASP, on 2×2 k-points (75 atoms): 637 s on 60 vCPUs (Intel Xeon).", "r²SCAN+rVV10 energy and dipole of the stack in VASP, on 2×2 k-points (75 atoms): 1,445 s on 60 vCPUs (AMD EPYC).", "r²SCAN+rVV10 energy and dipole of the stack's lower sheet in VASP, on 2×2 k-points (39 atoms): 206 s on 60 vCPUs (AMD EPYC).", "r²SCAN+rVV10 energy and dipole of the stack's upper sheet in VASP, on 2×2 k-points (36 atoms): 185 s on 60 vCPUs (Intel Xeon)."]}